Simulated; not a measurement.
{"formula": "RbSnVBr6", "space_group": "P312", "property": "refractive index and optical absorption", "method": {"name": "r²SCAN+U+rVV10 by independent particles, moved to HSE06's gap, without excitons, local fields, phonons or spin–orbit coupling", "program": "dft", "known_error": "We have no test on magnets, and in our tests on 54 other crystals with direct gaps over 1.2 eV, it missed the refractive index measured below the gap by 3% on average."}, "notes": ["In a magnet one shift for all transitions is crude, and those within an ion's own shell, which colour many such crystals, are missing.", "HSE06 can hold up moments and open a false gap in a compound that is really a metal, as many with one d electron or a mixed valence are.", "The onsets share the error of HSE06's gap. In our tests on 44 magnetic insulators of 3d metals, HSE06 missed the measured gap, mostly an edge of absorption, by 0.7 eV on average, and was usually too wide.", "The remaining notes are on the crystal's structure and ground state.", "In our tests on five chlorides and bromides, the gap in r²SCAN with a U was up to 1.5 eV too narrow.", "r²SCAN+U+rVV10 can choose the wrong magnetic order, or give one to a crystal that really has none."], "caution": "The crystal's structure or ground state is in some doubt; see the notes after the results.", "structure": {"cell": {"a": 7.026, "c": 7.392}, "sites": [["Rb", "1a", 0, 0, 0], ["Sn", "1d", "1/3", "2/3", 0.5], ["V", "1f", "2/3", "1/3", 0.5], ["Br", "6l", 0.376, 0.0221, 0.7065]], "relaxed_in": "r²SCAN+U+rVV10 (U = 1 eV on V)", "starting_structure": "a calculated one from the Alexandria database"}, "values": {"refractive_index_at_long_wavelengths": 2.22, "electronic_permittivity": 4.91, "refractive_index_at_589_nm": 1.84, "refractive_index_at_589_nm_by_polarisation": {"across c": 1.77, "along c": 1.98}, "birefringence_at_long_wavelengths": 0.415, "birefringence_at_589_nm": 0.212, "abbe_number": null, "onset_of_direct_absorption_at_1_per_μm_eV": 1.07, "onset_above_band_gap_eV": 0.02, "onset_of_direct_absorption_at_10_per_μm_eV": 1.22, "direct_absorption_at_589_nm_per_μm": 0, "efficiency_of_an_ideal_solar_cell_0.5_μm_thick_by_direct_absorption_percent": 15.8}, "ground_state": {"method": "r²SCAN+U+rVV10", "program": "dft", "energy_above_hull_meV_per_atom": 73, "magnetic_order": "antiferromagnetic", "kind_of_order_is_decided_in_this_method": false}, "notes_on_the_results": {"notes": ["Every transition is moved up by 0.41 eV, which makes the least direct gap 1.07 eV, as in HSE06. The band gap in HSE06 is 1.05 eV, and without phonons nothing is absorbed between the two.", "The transition across r²SCAN+U+rVV10's least direct gap is forbidden or nearly so: its Kane energy 2|p|²/m is under 0.01 eV. No transition at that point up to 3.0 eV higher has a mean Kane energy of 1 eV.", "Up to 8 eV, the mean ε₂, smoothed by 0.1 eV, has 5 peaks, of which the lowest in energy and the most prominent are 8.0 at 1.3 eV, 3.1 at 4.4 eV, 3.5 at 5.0 eV and 5.9 at 7.0 eV.", "The mean index rises by 0.3078 from 656 to 486 nm, for an Abbe number of 2.8, which doesn't count, since the crystal absorbs at or near those wavelengths.", "Sunlight (AM1.5G) offers 45.9 mA/cm² above the band gap of 1.05 eV, of which a film 500 nm thick on a mirror, with no reflection at its front, absorbs 23.3. With only the radiative loss of a perfect absorber with that gap, a film's efficiency would be 15.8%.", "The remaining notes are on the crystal's structure and ground state.", "The magnetic order is undecided, since the lowest states are too close to rank with confidence.", "The gap depends on the order: in r²SCAN+U+rVV10 and on the same k-points, another state, with a net moment of 2.0 μB per formula unit, has a gap that is 0.11 eV narrower."]}, "run_times": {"this_property": ["HSE06 single point with band energies (18 atoms, 12 k-points, bands at 5 k-points, spin-polarised): 2.8 min on 16 vCPUs (Intel Xeon).", "HSE06 single point with band energies (18 atoms, 12 k-points, bands at 5 k-points, spin-polarised): 95 s on 32 vCPUs (Intel Xeon).", "PBEsol+U single point, 2 runs (18 atoms, 4 k-points, spin-polarised): 11 to 14 s each on 4 vCPUs (Intel Xeon).", "PBEsol+U search for the lowest filling of the orbitals (18 atoms, 4 k-points, spin-polarised, light settings): 8 s on 4 vCPUs (Intel Xeon).", "r²SCAN+U+rVV10 single point with independent-particle optics (18 atoms, 75 k-points, 196 bands, k·p interpolation between the k-points, spin-polarised): 81 s on 16 vCPUs (Intel Xeon).", "r²SCAN+U+rVV10 single point with independent-particle optics (18 atoms, 75 k-points, 1 k-point for the optics, 41 empty bands, spin-polarised): 2.3 min on 16 vCPUs (Intel Xeon).", "Together these used 2.6 vCPU-hours."]}}